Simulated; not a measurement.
{"formula": "Cs2Hg2F7", "space_group": "P-1", "property": "orbital make-up of the electronic states", "method": {"name": "r²SCAN, with Löwdin's projections of the states", "program": "our DFT code", "known_error": "In our tests on 61 crystals, our DFT code and VASP agreed within 0.05 eV on a centre and 1 point on a share nine times in ten, but another choice of orbitals often changes a share by 10 to 60% of itself, and typically moves a centre by 0.1 eV, or by 0.3 for an early metal's d and 0.7 for a metal's p."}, "notes": ["Our DFT code projects the states on free atoms' orbitals, made orthogonal by Löwdin's method, and our own script averages over energy, so counts and shares are approximate.", "A shell's centre is the mean energy of the middle 80% of its filled states, over all its element's atoms, and its marks are the means around their 10% and 90% points. Its count includes its share of the bonds, so a formally empty shell has one too.", "What a shell has below the lowest energy that is counted, as in the 2s bands of N, O and F, is left out, so its count can be short.", "Energies are from the valence-band top, and states are counted down to −12 eV, or −17 for Cs 5p and Hg 5d. A shell may have gaps between its marks, so its centre is a mean and needn't be a level. Weight in a distant band can pull a mark far out, and the centre too.", "The shares of the highest filled and the lowest empty state are means over any states that are degenerate with them. Those within 0.3 eV can differ, since a flatter band nearby can outweigh that state.", "The rest of the states lies in shells that aren't named, such as most elements' outer s, or in no orbital, as between the atoms. Most metals' empty p shells aren't projected on, so their neighbours' counts and shares take in part of that weight.", "The empty d shell of Cs isn't projected on, so the other atoms' shares take in part of that weight.", "These states are calculated without spin–orbit coupling, which would split Cs 5p and Hg 5d.", "The remaining notes are on the crystal's structure and ground state.", "r²SCAN can choose the wrong magnetic order, or give one to a crystal that really has none."], "caution": "The crystal's structure or ground state is in some doubt; see the notes after the results.", "values": {"filled_shells": {"Cs 5p": {"electrons_per_atom": 6.0, "centre_eV": -5.61, "lower_mark_eV": -6.1, "upper_mark_eV": -4.5}, "Hg 5d": {"electrons_per_atom": 9.7, "centre_eV": -4.74, "lower_mark_eV": -6.1, "upper_mark_eV": -1.6}, "F 2p": {"electrons_per_atom": 5.7, "centre_eV": -2.44, "lower_mark_eV": -5.2, "upper_mark_eV": -1.3}}, "shares_within_0.3_eV_of_the_valence_band_top_percent": {"F 2p": 64, "Hg 5d": 32, "the rest": 4}, "shares_within_0.3_eV_of_the_conduction_band_bottom_percent": {"F 2p": 64, "Hg 5d": 33, "the rest": 2}, "shares_of_the_highest_filled_state_percent": {"F 2p": 65, "Hg 5d": 31, "the rest": 4}, "shares_of_the_lowest_empty_state_percent": {"F 2p": 64, "Hg 5d": 33, "the rest": 3}, "other_spins_edge_below_the_valence_band_top_eV": 0.11, "other_spins_edge_above_the_conduction_band_bottom_eV": 2.94, "top_and_bottom_have_opposite_spins": false}, "structure": {"cell": {"a": 4.818, "b": 6.972, "c": 7.374, "alpha": 109.05, "beta": 103.32, "gamma": 90.75}, "sites": [["Cs", "2i", 0.3431, 0.6116, 0.7905], ["Hg", "2i", 0.1776, 0.9775, 0.305], ["F", "1a", 0, 0, 0], ["F", "2i", 0.151, 0.6673, 0.1838], ["F", "2i", 0.2166, 0.2909, 0.4041], ["F", "2i", 0.2998, 0.9929, 0.6307]], "relaxed_in": "r²SCAN", "starting_structure": "a calculated one from the Alexandria database"}, "ground_state": {"method": "r²SCAN", "program": "our DFT code", "energy_above_hull_meV_per_atom": 22, "magnetic_order": "ferromagnetic", "kind_of_order_is_decided_in_this_method": false}, "notes_on_the_results": {"notes": ["The highest energy at which Cs 5p holds most of the states is −5.44 eV, with no empty range between that and the next filled states.", "The remaining notes are on the crystal's structure and ground state.", "Started from a learned potential's guess instead, DFT relaxes the crystal into another form, with space group C2/m and 20.00 Å³ per atom, which is 5 meV per atom lower.", "The magnetic order is undecided, since the lowest states are too close to rank with confidence.", "In r²SCAN, a gap as narrow as this crystal's is often half the real one, or less."]}, "run_times": {"this_property": ["Our DFT code, r²SCAN single point with density of states (11 atoms, 175 k-points, 864-point k-mesh for the density of states, spin-polarised): 71 s on 16 vCPUs (Intel Xeon)."]}}